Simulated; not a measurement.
{"formula": "Bi(AsF6)F2", "space_group": "P2_1/m", "property": "dielectric response", "method": {"name": "r²SCAN perturbation theory for the field, and r²SCAN+rVV10 finite displacements for the vibrations, at 0 K", "program": "dft", "known_error": "In our tests of r²SCAN on salts of Pb or Bi, without spin–orbit coupling, no electronic permittivity under 10 was compared with a measurement."}, "notes": ["The indices and the reflectance, at normal incidence, hold well below the gap and above the vibrations, and the polarisability is by Clausius and Mossotti's relation. A single permittivity is a mean over directions, and the single index and the reflectance follow from the mean electronic permittivity. The principal indices are listed lowest first, and the birefringence is their spread.", "Tensors have x along a and y in the plane of a and b, and a Born tensor is that of the atom at its site's listed position, with a row for each direction of the field. An element's sites are numbered in the structure's order.", "The listed frequencies are harmonic, at Γ and transverse, with each degenerate set given once, and a negative one is imaginary. Stability away from Γ wasn't calculated.", "The remaining notes are on the crystal's structure and ground state.", "Without spin–orbit coupling, the gap in r²SCAN+rVV10 of a compound of Pb, Bi or Po can be far wider than the real one, as it is in PbTe and Bi₂Te₃.", "With spin–orbit coupling a gap in r²SCAN+rVV10 is usually too narrow, so it needn't be nearer the real one than the gap without."], "values": {"static_permittivity": null, "electronic_permittivity": 2.45, "ionic_permittivity": null, "refractive_index": 1.57, "principal_refractive_indices": [1.536, 1.552, 1.608], "birefringence": 0.072, "reflectance_below_the_gap": 0.049, "electronic_polarisability_Å3_per_formula_unit": 10.6, "static_permittivity_tensor": null, "electronic_permittivity_tensor": [[2.37, 0, -0.02], [0, 2.59, 0], [-0.02, 0, 2.4]], "born_charges_e": [{"site": "Bi", "mean": 4.16, "tensor": [[3.8, 0, -0.22], [0, 4.95, 0], [-0.16, 0, 3.72]]}, {"site": "As", "mean": 4.29, "tensor": [[4.07, 0, 0.49], [0, 4.21, 0], [0.25, 0, 4.58]]}, {"site": "F1", "mean": -0.8, "tensor": [[-1.06, 0, 0.12], [0, -0.61, 0], [0.1, 0, -0.72]]}, {"site": "F2", "mean": -1.03, "tensor": [[-1.23, 0, -0.78], [0, -0.61, 0], [-0.47, 0, -1.26]]}, {"site": "F3", "mean": -1.16, "tensor": [[-0.66, 0, -0.34], [0, -0.58, 0], [-0.6, 0, -2.25]]}, {"site": "F4", "mean": -0.98, "tensor": [[-1.21, 0, 0.31], [0, -0.88, 0], [0.41, 0, -0.85]]}, {"site": "F5", "mean": -1.24, "tensor": [[-1.04, 0.58, 0.07], [0.77, -1.83, -0.67], [0.08, -0.51, -0.86]]}, {"site": "F6", "mean": -0.99, "tensor": [[-0.82, 0.37, 0.14], [0.3, -1.41, -0.21], [0.16, -0.28, -0.75]]}], "infrared_active_frequencies_cm-1": [-29, 75, 76, 79, 89, 117, 164, 198, 234, 239, 250, 261, 305, 322, 341, 361, 365, 369, 377, 385, 425, 558, 596, 613, 672, 682, 746], "permittivity_that_each_adds": null, "other_optical_frequencies_cm-1": [8, 53, 57, 78, 79, 81, 93, 128, 128, 148, 178, 234, 235, 259, 279, 329, 352, 352, 371, 377, 380, 398, 408, 419, 539, 576, 623, 676, 684, 754], "highest_polar_longitudinal_frequency_cm-1": 774}, "structure": {"cell": {"a": 6.551, "b": 6.007, "c": 7.313, "beta": 109.21}, "sites": [["Bi", "2e", 0.0886, 0.25, 0.4008], ["As", "2e", 0.6837, 0.25, 0.8147], ["F", "2e", 0.4809, 0.25, 0.91], ["F", "2e", 0.5051, 0.25, 0.575], ["F", "2e", 0.8786, 0.25, 0.048], ["F", "2e", 0.9002, 0.25, 0.7224], ["F", "4f", 0.1824, 0.5163, 0.626], ["F", "4f", 0.3067, 0.0383, 0.1907]], "relaxed_in": "r²SCAN+rVV10", "starting_structure": "a guess, made by putting other elements into another crystal's structure, and relaxing or resizing it with learned potentials"}, "ground_state": {"method": "r²SCAN+rVV10", "program": "dft", "energy_above_hull_meV_per_atom": 0, "magnetic_order": "none"}, "notes_on_the_results": {"notes": ["The static permittivity is too unsure to count as a result. A vibration at Γ is imaginary, at 29i cm⁻¹, so in r²SCAN+rVV10 the crystal would distort, unless zero-point motion or heat holds it. The ions' response holds only at a minimum. Moving the atoms along the vibration at 29i cm⁻¹ would lower the space group to P2_1. From the electrons and the real vibrations alone, the static permittivity would be 11.4 along b, and from 6.13 to 7.48 in the plane of a and c, with a mean of 8.34.", "The lowest optical vibration's kinetic energy is 73% F and 18% Bi, and the highest one's 75% F and 25% As.", "By site, the lowest vibration's kinetic energy is 30% F4, 28% F6, 18% Bi and 10% F5.", "The structure's symmetry forbids piezoelectricity."]}, "run_times": {"this_property": ["r²SCAN+rVV10 finite-difference Γ-point phonons with their ground state (20 atoms, 36 k-points): 1.7 min on 16 vCPUs (AMD EPYC).", "r²SCAN DFPT permittivity and Born charges with their ground state (20 atoms, 36 k-points, further k-points of its own for the field's response): 14 s on 16 vCPUs (AMD EPYC).", "Together these used 30 vCPU-minutes."]}}